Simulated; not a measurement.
{"subject": "A step of wet etching: the Al–O bond of Al(OH)₂(H₂O)–OSi(OH)₃, attacked in water by H₃O⁺ (hydrolysis), with 3 further water molecules", "context": "The cluster is a free molecule that stands for one site of a silicate of Al, with no lattice to hold it. A metal starts with at most four neighbours here, fewer than it has in many solids, and so may react far more easily than its film. Its levels include its uptake of water, which is taken to be fast, so they aren't like for like with a nonmetal's. It can take up only the case's own few waters, which it shares with any second metal, so it may still have too few. The etchant is met in acid baths. Clusters and etchants are crossed systematically, so this needn't be a workable etch, and one step's rate isn't a film's etch rate.", "cluster_smiles": "O[Si](O)(O)[O:2][Al:1]([OH])([OH])<-[OH2]", "etchant_smiles": "[OH3+:3]", "numbered_atoms": "1 is the centre, 2 leaves it, and 3 or an atom like it attacks. Protons on N, O, S and halogens are free to move, so the names are of the starting forms.", "total_charge": 1, "method": {"search": "A learned potential (OrbMol-v2), with a correction for the solvent that we fitted to DFT, searched at random for the complexes, intermediates and saddles, with protons passing directly or by way of the other molecules. It kept only paths on which the named etchant breaks the named bond, though a water may bind the centre too, and which leave the cluster's other bonds whole. So an attack by another of the molecules, on another bond or on a capping group may be faster. It also left out structures with a further bridge to a metal, which can be much lower. Most of that search ran on a quicker network that we taught to copy the potential, which then refined the lowest. A second search tried more of the waters on each metal, and other ways of sharing them and their protons, at the minima and saddles of the likelier paths, and a third did so again at those that then seemed to decide the barrier. DFT converged those that seemed clearly lower, and ωB97M-V chose among them. B3LYP-D4 binds each of a metal's ligands about 10 kJ/mol more weakly than ωB97M-V. That, and its liking for H₃O⁺, were then allowed for in choosing those forms, the paths and the side wells. All structures are closed shells, so no path by way of radicals, or of the solid's own electrons and holes, was searched.", "structures_and_vibrations": "B3LYP-D4 in PySCF, in a C-PCM continuum of water with SMD's radii (but at least 2 Å for metals), then converged the lowest candidates, followed each saddle downhill to both its ends by relaxations in short steps, and gave the vibrations, by differences of its forces. Its basis is def2-SVP on H to F, and def2-TZVP on heavier atoms without the main groups' f functions, with diffuse functions on N, chalcogens and halogens. Every structure, vibration and energy here is from DFT or beyond. ", "energies": "Final energies are single points by PySCF, in the def2-TZVPD basis with density fitting, in SMD's continuum of water at 25 °C, with SMD18's radii for Br and I and at least 2 Å for each metal. Elements past Kr have def2's scalar-relativistic core potentials, and there is no other relativity, no spin–orbit coupling and no counterpoise correction. The second continuum is C-PCM, with 1.2 times the van der Waals radii (1.32 Å for H, and at least 2.4 Å for metals) and no surface tensions. The values in a vacuum are on the same structures. There most ions with two or more negative charges don't bind their last electrons, which only the basis holds in. CCSD(T) is a composite estimate of its basis limit in a vacuum, with ωB97M-V's solvation energy added: Hartree–Fock in quadruple zeta, MP2's correlation extrapolated from triple and quadruple zeta (both by PySCF), and Psi4's DLPNO-CCSD(T) less its local MP2 in triple zeta, with its normal cut-offs, but for a tight one on pairs and looser ones on triples. The bases are jun-cc-pV(n+d)Z for H, B to F and Al to Cl, cc-pwCVnZ for the d block, and aug-cc-pwCVnZ less its highest diffuse shell for the heavier p block, with core potentials from Cu on. The d block's outer cores and the heavier p block's d shells are correlated, and other cores are frozen. On 14 small reactions of ours, the local approximation was 0.014 eV (0.6% of their mean size) from canonical CCSD(T) on average, and at most 0.04 eV (3%), and bound every complex a little too weakly. ωB97M-V was repeated in def2-QZVPPD, as a check of the basis. Psi4 repeated ωB97M-V as a second code, with PCMSolver's IEF-PCM on the same spheres, in the median of five tilings. It began from PySCF's orbitals in a small basis, and took from PySCF SMD's surface tensions and any core potentials' integrals.", "charges_and_bond_orders": "Charges, Wiberg's bond orders (both in intrinsic atomic orbitals) and frontier levels are ωB97M-V's in SMD. Atoms are numbered by their lines in that point's own structure, and angles are in degrees.", "free_energies": "A free energy adds to each method's energy the zero-point and thermal terms of a rigid rotor and harmonic oscillator, with Grimme's free-rotor entropy for soft modes, at 1 mol/L. Each state is the lowest arrangement that was found for it, with no symmetry number or entropy of conformers, so values are for one bond. Changes of conformer and of hydrogen bonds, the moves of protons away from an intermediate's centre or within the reactants' and products' complexes, and a metal's uptake of water are all taken to be fast.", "barriers_and_rates": "The barrier is the largest rise in free energy along the path, from the separate reactants, their complex, or any intermediate that is reached before that rise's top. B3LYP-D4, with estimated thermal terms, judges which minima off the path are so reached. But where such a minimum seemed deep enough to raise the barrier, and its way in lay within about 30 kJ/mol of that top, ωB97M-V at 25 °C settles it for all methods. Every method's barrier is along the path that is lowest by ωB97M-V, which needn't be its own lowest. Rates are Eyring's, with no tunnelling or recrossing. The continuum is that of pure water at 25 °C at every temperature, which is a rough stand-in for a hot or concentrated bath, and its own entropy is counted in the energy. Bringing molecules together costs a gas's entropy here, so a barrier from the separate reactants probably grows too fast with temperature, by roughly 15 kJ/mol in 100 K, and these rates give no reliable activation energy."}, "known_errors": "These calculations missed their check against measurements, in every method. On 31 measured rates of molecules in water, ωB97M-V's barriers are 13 kJ/mol (17%) off on average, which is over a hundredfold in rate. It orders 49 of 53 clearly different pairs of molecules' rates rightly, but its differences are about as far off as the measured ones are large. Against 19 etch rates of Si, Ge and their compounds, each taken as one site's barrier, it's 27 kJ/mol (30%) off, and orders only 16 of 21 clear pairs rightly, so it doesn't predict selectivities. Its 22 activation energies are 30 kJ/mol (51%) too low on average. No molecule tested an oxidation, fluoride's attack on Si, or any bond of Si or Ge but Si–O, and nothing tested HfO₂, ZrO₂, a low-k film or any III–V compound but AlN. For metals, ωB97M-V's barriers are 15 kJ/mol (29%) too low on average for eight exchanges on dissolved Al and Ga. Against nine etch rates of metals' oxides they are 44 (54%) too low, and order only 8 of 14 clear pairs rightly. Water's own path also runs in such a bath, so a barrier above water's doesn't mean that this etchant slows the step. In our own tests, three new searches in place of the one, with an earlier and less thorough way of following them up, moved 102 barriers by 4 kJ/mol (6%) on average, 13 of them by over 10, and by at most 26. Converging and vibrating the structures again in a triple-zeta basis on every atom moved 21 smaller cases' barriers by 1.2 kJ/mol (1.4%) on average, and by at most 4. The forces leave out the grid's response. Adding it, on a finer grid, moved 34 structures' free energies by 0.3 kJ/mol on average (0.4% of a typical barrier), and by at most 3.", "separate_reactants": {"about": "The zero of every level is the cluster alone at 1 mol/L, and the etchant together with its waters at 1 mol/L, each in the continuum. Its metal has taken up no more water there, so the other levels include any that it then binds.", "cluster": {"centre": "Al2", "centre's_charge": 1.58, "centre's_neighbours": [{"atoms": "Al2–O5", "group": "O(Si), which leaves", "length_ang": 1.746, "bond_order": 0.56, "charge": -1.08, "hydrogen_bonds_accepted": 0}, {"atoms": "Al2–O1", "group": "OH", "length_ang": 1.735, "bond_order": 0.66, "charge": -0.99, "hydrogen_bonds_accepted": 0, "angle_from_the_leaving_atom": 117}, {"atoms": "Al2–O3", "group": "OH", "length_ang": 1.735, "bond_order": 0.66, "charge": -0.99, "hydrogen_bonds_accepted": 0, "angle_from_the_leaving_atom": 111}, {"atoms": "Al2–O4", "group": "OH₂", "length_ang": 1.889, "bond_order": 0.37, "charge": -0.72, "hydrogen_bonds_accepted": 0, "angle_from_the_leaving_atom": 98}], "highest_filled_eV": -10.998, "lowest_empty_eV": 0.437}, "etchant_with_its_waters": {"molecules": "H₃O⁺ + 3 H₂O", "highest_filled_eV": -12.24, "imaginary_modes_counted_as_real_per_cm": ["30i"]}}, "mechanism": "hydrolysis, in which the metal's uptake of water isn't counted as a step of its own", "lowest_path_found": [{"point": "the reactants' complex", "molecules": "AlSiH₁₂O₉⁺ + 2 H₂O", "free_energy_at_25_C_kJ_per_mol": {"ωB97M-V": -24.9, "PBE0-D3(BJ)": -15.1, "r²SCAN-D4": -24.8, "LC-ωPBE-D3(BJ)": -18.3, "CCSD(T)": -21.7, "ωB97M-V in C-PCM": -38.5}, "energy_without_thermal_terms_by_ωB97M-V_kJ_per_mol": -106.3, "centre": "Al6", "centre's_charge": 1.47, "centre's_neighbours": [{"atoms": "Al6–O5", "group": "O(Si), which leaves", "length_ang": 1.804, "bond_order": 0.49, "charge": -1.07, "hydrogen_bonds_accepted": 0}, {"atoms": "Al6–O7", "group": "OH₂", "length_ang": 2.012, "bond_order": 0.31, "charge": -0.69, "hydrogen_bonds_accepted": 0, "angle_from_the_leaving_atom": 88}, {"atoms": "Al6–O8", "group": "OH", "length_ang": 1.794, "bond_order": 0.57, "charge": -1.01, "hydrogen_bonds_accepted": 0, "angle_from_the_leaving_atom": 178}, {"atoms": "Al6–O10", "group": "OH₂", "length_ang": 2.008, "bond_order": 0.33, "charge": -0.7, "hydrogen_bonds_accepted": 0, "angle_from_the_leaving_atom": 90}, {"atoms": "Al6–O11", "group": "OH₂", "length_ang": 1.946, "bond_order": 0.35, "charge": -0.72, "hydrogen_bonds_accepted": 0, "angle_from_the_leaving_atom": 89}, {"atoms": "Al6–O13", "group": "OH₂", "length_ang": 1.97, "bond_order": 0.34, "charge": -0.71, "hydrogen_bonds_accepted": 0, "angle_from_the_leaving_atom": 90}]}, {"point": "saddle 1", "what": "Between the two ends of its descents, Al6–O5 breaks.", "unstable_mode_per_cm": "75i", "that_mode_mostly_changes": ["O5–Al6"], "free_energy_at_25_C_kJ_per_mol": {"ωB97M-V": 23.0, "PBE0-D3(BJ)": 19.7, "r²SCAN-D4": 18.0, "LC-ωPBE-D3(BJ)": 25.3, "CCSD(T)": 27.5, "ωB97M-V in C-PCM": 17.3}, "energy_without_thermal_terms_by_ωB97M-V_kJ_per_mol": -45.4, "centre": "Al6", "centre's_charge": 1.57, "centre's_neighbours": [{"atoms": "Al6–O5", "group": "OH(Si), which leaves", "length_ang": 2.663, "bond_order": 0.12, "charge": -0.86, "hydrogen_bonds_accepted": 0}, {"atoms": "Al6–O7", "group": "OH", "length_ang": 1.746, "bond_order": 0.6, "charge": -0.93, "hydrogen_bonds_accepted": 1, "angle_from_the_leaving_atom": 81}, {"atoms": "Al6–O8", "group": "OH", "length_ang": 1.731, "bond_order": 0.68, "charge": -0.98, "hydrogen_bonds_accepted": 0, "angle_from_the_leaving_atom": 79}, {"atoms": "Al6–O9", "group": "OH₂", "length_ang": 1.861, "bond_order": 0.41, "charge": -0.73, "hydrogen_bonds_accepted": 0, "angle_from_the_leaving_atom": 175}, {"atoms": "Al6–O12", "group": "OH₂", "length_ang": 1.808, "bond_order": 0.45, "charge": -0.76, "hydrogen_bonds_accepted": 0, "angle_from_the_leaving_atom": 79}]}, {"point": "the products' complex", "molecules": "AlH₁₀O₆⁺ + SiH₄O₄ + H₂O", "free_energy_at_25_C_kJ_per_mol": {"ωB97M-V": 0.3, "PBE0-D3(BJ)": 8.4, "r²SCAN-D4": -3.0, "LC-ωPBE-D3(BJ)": 6.5, "CCSD(T)": 4.9, "ωB97M-V in C-PCM": -4.0}, "energy_without_thermal_terms_by_ωB97M-V_kJ_per_mol": -84.3, "centre": "Al6", "centre's_charge": 1.48, "centre's_neighbours": [{"atoms": "Al6–O5", "group": "OH(Si), which leaves", "length_ang": 3.943, "bond_order": 0, "charge": -0.89, "hydrogen_bonds_accepted": 1}, {"atoms": "Al6–O7", "group": "OH₂", "length_ang": 1.961, "bond_order": 0.34, "charge": -0.7, "hydrogen_bonds_accepted": 0}, {"atoms": "Al6–O8", "group": "OH", "length_ang": 1.817, "bond_order": 0.52, "charge": -0.93, "hydrogen_bonds_accepted": 1}, {"atoms": "Al6–O10", "group": "OH₂", "length_ang": 1.996, "bond_order": 0.32, "charge": -0.69, "hydrogen_bonds_accepted": 0}, {"atoms": "Al6–O11", "group": "OH₂", "length_ang": 1.978, "bond_order": 0.34, "charge": -0.7, "hydrogen_bonds_accepted": 0}, {"atoms": "Al6–O12", "group": "OH", "length_ang": 1.808, "bond_order": 0.53, "charge": -0.93, "hydrogen_bonds_accepted": 1}, {"atoms": "Al6–O13", "group": "OH₂", "length_ang": 1.998, "bond_order": 0.33, "charge": -0.7, "hydrogen_bonds_accepted": 0}]}], "barrier": {"at_25_C_kJ_per_mol": {"ωB97M-V": 47.9, "PBE0-D3(BJ)": 34.8, "r²SCAN-D4": 42.8, "LC-ωPBE-D3(BJ)": 43.6, "CCSD(T)": 49.2, "ωB97M-V in C-PCM": 55.8}, "range_over_the_methods_kJ_per_mol": 21.0, "that_range_as_percent_of_ωB97M-V's_barrier": 44, "by_ωB97M-V_it_runs": "from the reactants' complex to saddle 1", "its_parts_by_ωB97M-V_kJ_per_mol": {"energy_in_a_vacuum": 94.8, "the_continuum": -33.9, "zero_point_energy": -9.1, "thermal_enthalpy": -1.1, "minus_T_times_entropy": -2.8}, "the_same_rise_by_the_structures'_B3LYP-D4_kJ_per_mol": 37.5, "the_same_rise_in_repeats_kJ_per_mol": {"ωB97M-V/def2-QZVPPD": 46.9, "ωB97M-V by Psi4": 48.5}}, "rates": [{"celsius": 25, "barrier_by_ωB97M-V_kJ_per_mol": 47.9, "log10_of_the_rate_per_second_with_1_mol_per_L_of_etchant": {"ωB97M-V": 4.4, "PBE0-D3(BJ)": 6.7, "r²SCAN-D4": 5.3, "LC-ωPBE-D3(BJ)": 5.1, "CCSD(T)": 4.2, "ωB97M-V in C-PCM": 3.0}}, {"celsius": 80, "barrier_by_ωB97M-V_kJ_per_mol": 47.9, "log10_of_the_rate_per_second_with_1_mol_per_L_of_etchant": {"ωB97M-V": 5.8, "PBE0-D3(BJ)": 7.7, "r²SCAN-D4": 6.5, "LC-ωPBE-D3(BJ)": 6.4, "CCSD(T)": 5.6, "ωB97M-V in C-PCM": 4.6}}, {"celsius": 160, "barrier_by_ωB97M-V_kJ_per_mol": 50.9, "log10_of_the_rate_per_second_with_1_mol_per_L_of_etchant": {"ωB97M-V": 6.8, "PBE0-D3(BJ)": 7.2, "r²SCAN-D4": 7.4, "LC-ωPBE-D3(BJ)": 6.5, "CCSD(T)": 6.3, "ωB97M-V in C-PCM": 6.2}}], "net_reaction": {"about": "That bond's reaction with the neutral reagent, between separate molecules in the continuum with no explicit water, each at 1 mol/L but for water, which is pure. Against eight measured equilibria, ωB97M-V's net reactions are 28 kJ/mol (109%) too favourable for the four in which HF replaces a borate's OH, and 6 (47%) off on average for the rest.", "smiles": "O + [OH][Al]([OH])(<-[OH2])[O][Si](O)(O)O >> O[Si](O)(O)O + [OH][Al]([OH])([OH])<-[OH2]", "free_energy_at_25_C_kJ_per_mol": {"ωB97M-V": 16.0, "PBE0-D3(BJ)": 18.4, "r²SCAN-D4": 17.6, "LC-ωPBE-D3(BJ)": 17.9, "CCSD(T)": 17.4, "ωB97M-V in C-PCM": 22.9}, "energy_without_thermal_terms_by_ωB97M-V_kJ_per_mol": 41.8}, "starts_in_the_search": 10916, "series": ["M(OH)₂(H₂O)–OSi(OH)₃, in which what changes is the element M", "Al(OH)₂(H₂O)–OSi(OH)₃ with each etchant"], "structures_ang": {"the separate cluster": ["O 0.134 1.216 2.750", "Al 0.740 0.417 1.334", "O 2.472 0.324 1.316", "O 0.028 -1.332 1.302", "O 0.112 0.955 -0.204", "Si -0.574 0.390 -1.535", "O 0.335 0.539 -2.889", "O -0.872 -1.205 -1.175", "O -1.940 1.174 -1.977", "H -0.822 1.285 2.871", "H 2.945 0.291 2.158", "H -0.344 -1.583 0.410", "H 0.518 -2.089 1.665", "H 1.223 0.153 -2.888", "H -1.303 -1.795 -1.811", "H -2.653 1.261 -1.327"], "the reactants' complex": ["O -1.944 -1.900 -2.168", "Si -1.292 -0.509 -1.589", "O -2.492 0.596 -1.287", "O -0.289 0.010 -2.793", "O -0.465 -0.625 -0.245", "Al -0.157 0.065 1.393", "O -1.226 -1.467 2.143", "O 0.160 0.682 3.047", "O 1.990 1.045 -1.755", "O -1.862 1.118 1.274", "O 1.452 -1.021 1.527", "O 2.912 -1.281 -0.640", "O 0.821 1.573 0.585", "H -2.634 -2.339 -1.649", "H -3.221 0.736 -1.909", "H 2.029 -0.817 2.279", "H -1.640 -1.339 3.012", "H -0.590 1.053 3.529", "H 2.465 1.717 -2.268", "H 1.225 0.751 -2.307", "H -1.894 -1.879 1.572", "H -1.822 2.044 1.562", "H -2.279 1.110 0.377", "H 2.041 -1.134 0.717", "H 2.723 -0.439 -1.119", "H 3.868 -1.278 -0.478", "H -0.593 0.022 -3.713", "H 1.407 2.063 1.182", "H 1.307 1.442 -0.277"], "saddle 1": ["O 0.050 -0.910 3.428", "Si 0.971 0.362 3.035", "O 2.209 0.524 4.087", "O 0.197 1.813 3.032", "O 1.412 0.113 1.471", "Al -0.007 -1.262 -0.314", "O -0.859 -1.739 1.134", "O 1.593 -1.847 -0.622", "O -0.955 -2.100 -1.678", "O -1.150 -0.969 -3.962", "O 0.071 1.400 -3.230", "O -0.398 0.430 -0.815", "O -1.228 2.301 0.727", "H -0.393 -1.322 2.622", "H 2.694 -0.267 4.368", "H -0.065 2.230 3.867", "H 1.897 0.804 0.995", "H 2.278 -1.557 -0.006", "H -1.025 -1.677 -2.614", "H -0.861 -3.060 -1.790", "H -1.809 -1.907 1.065", "H -0.661 -1.435 -4.659", "H -0.690 -0.105 -3.847", "H 1.002 1.550 -3.464", "H -0.387 2.230 -3.438", "H -0.731 1.165 -0.186", "H -0.192 0.819 -1.715", "H -0.786 2.204 1.603", "H -2.177 2.209 0.907"], "the products' complex": ["O -0.356 -2.755 1.590", "Si 0.220 -1.848 2.806", "O 0.541 -2.763 4.123", "O -0.762 -0.613 3.205", "O 1.681 -1.264 2.264", "Al -0.545 0.413 -0.526", "O 1.294 -0.170 -0.171", "O -1.198 -1.273 -0.352", "O 1.706 1.799 -3.203", "O -2.267 1.188 -1.171", "O -0.195 0.049 -2.439", "O -0.872 0.977 1.160", "O 0.265 2.191 -0.946", "H -0.715 -2.221 0.798", "H -0.193 -3.097 4.660", "H 2.184 -0.675 2.847", "H 1.510 -0.540 0.728", "H -2.159 -1.350 -0.415", "H 1.617 2.364 -3.987", "H 2.649 1.579 -3.141", "H 1.694 -0.772 -0.819", "H -2.990 1.224 -0.523", "H -2.647 0.846 -1.997", "H 0.528 0.540 -2.904", "H -0.128 -0.889 -2.680", "H -0.497 1.833 1.405", "H -0.870 0.055 2.444", "H 0.866 2.243 -1.731", "H -0.360 2.929 -1.025"]}, "run_times": ["search by a learned potential (OrbMol-v2) plus a model of solvation (29 atoms): 668 s on 32 vCPUs (AMD EPYC).", "convergence of saddles, with the descents to their ends, by B3LYP-D4 in C-PCM water, in PySCF (29 atoms): 697 s on 8 vCPUs (AMD EPYC).", "relaxation of the lowest candidates by B3LYP-D4 in C-PCM water, in PySCF, 5 runs (16 to 29 atoms): 190 to 442 s each on 8 vCPUs (AMD EPYC).", "search by a learned potential (OrbMol-v2) plus a model of solvation, 5 runs (13 to 29 atoms): 116 to 890 s each on 16 vCPUs (AMD EPYC, Intel Xeon).", "vibrations by B3LYP-D4 in C-PCM water, in PySCF, 5 runs (29 atoms): 557 to 679 s each on 32 vCPUs (AMD EPYC, Intel Xeon).", "def2-TZVPD single points in PySCF, in four functionals in SMD water, and in ωB97M-V also in C-PCM and a vacuum, 5 runs (29 atoms): 598 to 930 s each on 8 vCPUs (AMD EPYC).", "vibrations by B3LYP-D4 in C-PCM water, in PySCF (16 atoms): 237 s on 16 vCPUs (AMD EPYC).", "relaxation of the lowest candidates by B3LYP-D4 in C-PCM water, in PySCF, 4 runs (3 to 13 atoms): 17 to 145 s each on 4 vCPUs (AMD EPYC).", "vibrations by B3LYP-D4 in C-PCM water, in PySCF, 4 runs (3 to 13 atoms): 7 to 184 s each on 4 vCPUs (AMD EPYC, Intel Xeon).", "search by a learned potential (OrbMol-v2) plus a model of solvation, 3 runs (3 to 10 atoms): 10 to 229 s each on 4 vCPUs (AMD EPYC).", "ωB97M-V/def2-QZVPPD single point in SMD water, in PySCF, 3 runs (29 atoms): 319 to 572 s each on 16 vCPUs (AMD EPYC).", "def2-TZVPD single points in PySCF, in four functionals in SMD water, and in ωB97M-V also in C-PCM and a vacuum, 5 runs (3 to 16 atoms): 18 to 324 s each on 4 vCPUs (AMD EPYC, Intel Xeon).", "ωB97M-V/def2-QZVPPD single point in SMD water, in PySCF (16 atoms): 144 s on 8 vCPUs (AMD EPYC).", "ωB97M-V/def2-QZVPPD single point in SMD water, in PySCF (13 atoms): 79 s on 4 vCPUs (Intel Xeon)."]}